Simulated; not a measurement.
{"formula": "Ti3SnO8", "space_group": "Immm", "property": "dielectric response", "method": {"name": "r²SCAN perturbation theory, at 0 K", "program": "dft", "known_error": "In our tests against measurements, in r²SCAN, electronic permittivities over 5, in transition metals' compounds, were typically 16% too high (12 crystals)."}, "notes": ["The indices and the reflectance, at normal incidence, hold well below the gap and above the vibrations, and the polarisability is by Clausius and Mossotti's relation. A single permittivity is a mean over directions, and the single index and the reflectance follow from the mean electronic permittivity. The principal indices are listed lowest first, and the birefringence is their spread.", "Tensors have x along a and y in the plane of a and b, and a Born tensor is that of the atom at its site's listed position, with a row for each direction of the field. An element's sites are numbered in the structure's order.", "The listed frequencies are harmonic, at Γ and transverse, with each degenerate set given once, and a negative one is imaginary. Stability away from Γ wasn't calculated.", "The values leave out spin–orbit coupling.", "The remaining notes are on the crystal's structure and ground state.", "Another structure of this formula, one from Alexandria in space group P2, lies 14 meV per atom below the crystal.", "The gap in r²SCAN is typically 20 to 30% too narrow, by our tests."], "structure": {"cell": {"a": 6.032, "b": 6.565, "c": 6.568}, "sites": [["Ti", "2a", 0, 0, 0], ["Ti", "4f", 0.2513, 0.5, 0], ["Sn", "2b", 0, 0.5, 0.5], ["O", "4i", 0, 0, 0.3072], ["O", "4j", 0.5, 0, 0.3105], ["O", "8n", 0.2384, 0.1997, 0]], "relaxed_in": "r²SCAN", "starting_structure": "an ordered model of a disordered alloy, made by putting other elements into a structure from the Materials Project or the Crystallography Open Database and relaxing it with the learned potential PET-OMat"}, "values": {"static_permittivity": null, "electronic_permittivity": 6.09, "ionic_permittivity": null, "refractive_index": 2.47, "principal_refractive_indices": [2.34, 2.462, 2.595], "birefringence": 0.255, "reflectance_below_the_gap": 0.179, "electronic_polarisability_Å3_per_formula_unit": 19.5, "static_permittivity_tensor": null, "electronic_permittivity_tensor": [[6.73, 0, 0], [0, 6.06, 0], [0, 0, 5.48]], "born_charges_e": [{"site": "Ti1", "mean": 6.57, "tensor": [[6.4, 0, 0], [0, 6.59, 0], [0, 0, 6.73]]}, {"site": "Ti2", "mean": 6.27, "tensor": [[7.51, 0, 0], [0, 6.83, 0], [0, 0, 4.48]]}, {"site": "Sn", "mean": 4.78, "tensor": [[5.17, 0, 0], [0, 3.87, 0], [0, 0, 5.3]]}, {"site": "O1", "mean": -3.24, "tensor": [[-3.83, 0, 0], [0, -1.38, 0], [0, 0, -4.5]]}, {"site": "O2", "mean": -2.76, "tensor": [[-3.62, 0, 0], [0, -1.36, 0], [0, 0, -3.31]]}, {"site": "O3", "mean": -2.97, "tensor": [[-2.92, -0.72, 0], [-0.86, -4.66, 0], [0, 0, -1.34]]}], "infrared_active_frequencies_cm-1": [-58, -41, 100, 146, 230, 233, 281, 355, 379, 394, 433, 464, 482, 497, 550, 586, 712], "permittivity_that_each_adds": null, "other_optical_frequencies_cm-1": [50, 141, 157, 269, 278, 281, 425, 433, 451, 458, 459, 470, 485, 596, 704, 795], "highest_polar_longitudinal_frequency_cm-1": 798}, "ground_state": {"method": "r²SCAN", "program": "dft", "energy_above_hull_meV_per_atom": 37, "magnetic_order": "none"}, "notes_on_the_results": {"notes": ["The static permittivity is too unsure to count as a result. A vibration at Γ is imaginary, at 58i cm⁻¹, so in r²SCAN the crystal would distort, unless zero-point motion or heat holds it. The ions' response holds only at a minimum. Moving the atoms along the vibration at 58i cm⁻¹ would lower the space group to Imm2. From the electrons and the real vibrations alone, the static permittivity would be 42.0 along a, 54.5 along b and 162 along c, with a mean of 86.2.", "The lowest optical vibration's kinetic energy is 65% Ti, 19% O and 17% Sn, and the highest one's 100% O.", "By site, the lowest vibration's kinetic energy is 39% Ti1, 26% Ti2, 17% Sn and 11% O3.", "The structure's symmetry forbids piezoelectricity."]}, "run_times": {"this_property": ["r²SCAN DFPT Γ-point phonons, permittivity and Born charges with their ground state (12 atoms, 108 k-points, 108-point k-mesh for the density and further k-points of its own for the field's response): 26 s on 16 vCPUs (AMD EPYC)."]}}